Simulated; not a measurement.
{"formula": "Cr5Ir6Si", "space_group": "Immm", "property": "magnetic ground state among collinear orders", "method": {"name": "r²SCAN", "program": "dft", "known_error": "On metals of V to Ni other than oxides and halides in our tests, it told rightly whether a magnet has a net moment or is an antiferromagnet in 82 of 96, made strong magnets' net moments 14% too large on average, and gave moments to 13 of 22 that have no magnetic order. Its competing phases and elements may have used any of our builds. Put on one zero, their energies agreed within 0.13 meV per atom in nine of ten, but about one magnetic run in fifty ended in another state."}, "notes": ["The moments are spins alone, and a site's is that within a sphere whose radius is about 0.4 of its atom's shortest bond.", "A label such as Cr1 counts that element's sites, in the structure's order.", "The values with spin–orbit coupling rest on a further run, with no atom moved and the spins started along c. All the others leave it out.", "Plain r²SCAN's moments in the antiferromagnetic metals that we tested were about right where the measured ones are large, but 1 to 2 μB too high where those are about 2 μB or less. Plain r²SCAN also gives moments, small or large, to many metals that have no magnetic order.", "r²SCAN's large moments on Cr made several metals' volumes over 5% too large in our tests."], "caution": "Some of these results are doubtful; see the notes after them.", "structure": {"cell": {"a": 3.985, "b": 6.893, "c": 11.794}, "sites": [["Cr", "2a", 0, 0, 0], ["Cr", "4i", 0, 0, 0.3119], ["Cr", "4j", 0.5, 0, 0.1503], ["Ir", "4h", 0, 0.2136, 0.5], ["Ir", "8l", 0, 0.2714, 0.1662], ["Si", "2d", 0.5, 0, 0.5]], "relaxed_in": "r²SCAN", "starting_structure": "a calculated one from the Alexandria database"}, "values": {"magnetic_order": "antiferromagnetic", "kind_of_order_is_decided_in_this_method": true, "net_moment_μB_per_formula_unit": 0.0, "site_moments_μB": {"Cr1": [2.61, -2.61], "Cr2": [2.36, -2.36], "Cr3": [2.71, -2.71], "Ir1": [0.04, -0.04]}, "with_spin_orbit": {"sizes_of_spin_moments_μB": {"Cr": {"from": 2.35, "to": 2.71}}}, "without_it_on_the_same_k_points": {"sizes_of_spin_moments_μB": {"Cr": {"from": 2.35, "to": 2.71}}}, "list_of_orders": [{"order": "the ground state's order (spins opposed in all of the Cr1–Cr3 pairs at 2.71 Å, all of the Cr2–Cr3 pairs at 2.77 Å and none at 3.47 Å)", "energy_meV_per_magnetic_atom": -271}, {"order": "spins opposed in all of the Cr1–Cr3 pairs at 2.71 Å, all of the Cr2–Cr3 pairs at 2.77 Å and half at 3.47 Å", "energy_meV_per_magnetic_atom": -216}, {"order": "spins opposed in half of the Cr1–Cr3 pairs at 2.71 Å, all of the Cr2–Cr3 pairs at 2.77 Å and none at 3.47 Å", "energy_meV_per_magnetic_atom": -171}, {"order": "parallel spins", "energy_meV_per_magnetic_atom": 0}]}, "ground_state": {"method": "r²SCAN", "program": "dft", "energy_above_hull_meV_per_atom": 0}, "notes_on_the_results": {"notes": ["By their coarse meshes of k-points, the list's energies can be several meV off.", "Spins are opposed in all of the Cr1–Cr3 pairs at 2.67 Å and in all of the Cr2–Cr3 pairs at 2.76 Å. The spins form alternating (100) layers, 2.0 Å apart.", "This is the lowest state found from 27 collinear starts. The list's distances and energies, per Cr, are from rougher runs with fewer k-points, on the structure relaxed from parallel spins. With the two compared states relaxed and with the full k-points, this state lies 304 meV per Cr below parallel spins. The list leaves out further states, from −155 up."]}}